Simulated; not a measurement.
{"formula": "Ba2ZnBi6", "space_group": "C2/m", "property": "electric field gradients and quadrupole couplings", "method": {"name": "r²SCAN+rVV10", "program": "dft", "known_error": "In our tests on 74 crystals, 83 quadrupole couplings of various elements lay typically 10% from the measured ones, and within 25% four times in five, though small ones can be far off."}, "notes": ["The gradients are for atoms at rest. Vzz is the tensor's principal value of largest size. A coupling is the size of eQVzz/h, for the isotope's tabulated quadrupole moment Q (Stone, IAEA, INDC(NDS)-0833, 2021, and for Bi arXiv:2503.19488). A site's number counts its element's sites in the structure's order. The gradients are calculated with harder PAW data than usual, which can change the gradients at elements other than Bi by about a tenth.", "Spin–orbit coupling is left out, which can move the gradients at and beside Bi. In our tests it moved some heavy elements' by next to nothing, and Bi's in Bi₂Se₃ by over half."], "caution": "Some of these results are doubtful; see the notes after them.", "values": {"sites": {"Ba": {"Vzz_1e21_V_per_m2": 3.07, "asymmetry": 0.12, "isotope": "137Ba", "quadrupole_coupling_size_MHz": 17.5, "highest_NQR_line_MHz": 8.79}, "Zn": {"Vzz_1e21_V_per_m2": -2.15, "asymmetry": 0.75, "isotope": "67Zn", "quadrupole_coupling_size_MHz": 6.35, "highest_NQR_line_MHz": 1.75}, "Bi1": {"Vzz_1e21_V_per_m2": -37.3, "asymmetry": 0.88, "Vzz_axis": "along b", "isotope": "209Bi", "quadrupole_coupling_size_MHz": 380, "highest_NQR_line_MHz": 59.3}, "Bi2": {"Vzz_1e21_V_per_m2": -76.7, "asymmetry": 0.53, "Vzz_axis": "at 69° to its shortest bond (to Zn)", "isotope": "209Bi", "quadrupole_coupling_size_MHz": 782, "highest_NQR_line_MHz": 127}}}, "structure": {"cell": {"a": 12.838, "b": 7.147, "c": 8.858, "beta": 133.97}, "sites": [["Ba", "4i", 0.4461, 0, 0.1883], ["Zn", "2a", 0, 0, 0], ["Bi", "4i", 0.0509, 0, 0.7366], ["Bi", "8j", 0.248, 0.2574, 0.6844]], "relaxed_in": "r²SCAN+rVV10", "starting_structure": "a calculated one from the Alexandria database"}, "ground_state": {"method": "r²SCAN+rVV10", "program": "dft", "energy_above_hull_meV_per_atom": 85, "magnetic_order": "none"}, "notes_on_the_results": {"notes": ["By Löwdin's projections, Bi1's p orbital along the axis of Vzz holds 1.19 electrons, and the two across it 1.08 each on average; Bi2's p orbital along the axis of Vzz holds 1.30 electrons, and the two across it 1.00 each on average. These counts move charge from anions to cations, so they compare only between sites with like neighbours, and to about 0.03 electron. In our tests such counts followed large changes of a gradient, but not always those of about 10%.", "At Ba and Zn, a coarser mesh of k-points may change the gradient by up to a quarter, or by 0.04 × 10²¹ V/m² where it is small.", "Where the asymmetry is near 1, Vzz's sign and axis say little."]}, "run_times": {"this_property": ["r²SCAN+rVV10 single point with electric field gradients, 2 runs (9 atoms, 800 eV cutoff): 69 s (675 k-points) and 2.1 min (1,584 k-points) on 16 vCPUs (AMD EPYC).", "r²SCAN+rVV10 single point (9 atoms, 7×7×7 k-mesh): 21 s on 16 vCPUs (AMD EPYC).", "Together these used 58 vCPU-minutes."]}}